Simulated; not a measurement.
{"formula": "K2SeBr6", "space_group": "P4/mnc", "property": "lattice thermal conductivity", "of": {"temperature_K": 300}, "method": {"name": "harmonic phonons by finite displacements in r²SCAN+rVV10", "program": "Our DFT code for the forces and phonopy 4.13 for the interpolation, with our own scripts for the force constants and sums", "known_error": "In our tests of r²SCAN, 11 of 136 crystals with a measured structure had an imaginary mode, and in 7 crystals whose lowest mode was at 20i to 73i cm⁻¹, VASP's lay within 9 cm⁻¹ of it."}, "notes": ["The remaining notes are on the crystal's structure and ground state.", "The gap of a halide in r²SCAN+rVV10 is typically 25 to 35% too narrow, by our tests."], "caution": "Some of these results are doubtful; see the notes after them.", "structure": {"cell": {"a": 7.163, "c": 10.763}, "sites": [["K", "4d", 0, 0.5, 0.25], ["Se", "2a", 0, 0, 0], ["Br", "4e", 0, 0, 0.2403], ["Br", "8h", 0.2053, 0.2957, 0]], "relaxed_in": "r²SCAN+rVV10", "starting_structure": "a calculated one from the Materials Cloud three-dimensional crystals database, as copied in the data set Massive Atomic Diversity"}, "values": {"conductivity_W_per_m_K": null}, "ground_state": {"method": "r²SCAN+rVV10", "program": "our DFT code", "energy_above_hull_meV_per_atom": 0, "magnetic_order": "none"}, "notes_on_the_results": {"notes": ["No conductivity was calculated, since the Boltzmann equation needs every phonon to be real.", "There are imaginary modes at 1 of the 6 wavevectors that were calculated. The lowest calculated mode is 15i cm⁻¹ at Γ. It has 76% of its kinetic energy on Br and 24% on K. K moves furthest. So the crystal would probably distort at 0 K, unless zero-point motion prevents it. Heat can make such a structure stable, which harmonic phonons can't show."]}, "run_times": {"this_property": ["Our DFT code, r²SCAN+rVV10 single point (18 atoms, 64 k-points): 22 s on 4 vCPUs (AMD EPYC).", "Our DFT code, r²SCAN+rVV10 single point, 39 runs: from 11 s (18 atoms, 64 k-points) to 40 s (36 atoms, 32 k-points) on 16 vCPUs (AMD EPYC), summing to 16 min.", "Our DFT code, r²SCAN DFPT permittivity and Born charges with their ground state (18 atoms, 36 k-points, further k-points of its own for the field's response): 22 s on 16 vCPUs (AMD EPYC).", "phonopy, phonon spectrum and thermal properties from given force constants (18 atoms): 3 s on 4 vCPUs (AMD EPYC).", "phonopy, phonon density of states from given force constants (18 atoms): 2 s on 4 vCPUs (AMD EPYC).", "Together these used 4.5 vCPU-hours."]}}